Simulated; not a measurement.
{"formula": "Ba8PtSi2O14", "space_group": "C2/m", "property": "Seebeck coefficient against doping and temperature", "of": {"carriers": "holes"}, "method": {"name": "Boltzmann equation at a constant relaxation time, on HSE06's bands with spin–orbit coupling, as our own script fitted them to its levels and r²SCAN's", "program": "The DFT code and BoltzTraP2 26.3.1", "known_error": "In our only tests with gaps over 1 eV in r²SCAN, on three oxides and TiCoSb, whose gaps reach 2.2 eV, it fell short of all 14 measured coefficients, typically by a third. Our checks add no k-points between the lines that a note describes, so a value can occasionally be off by several times what they show, above all where many bands cross near an edge, as in a supercell."}, "notes": ["Each mass is that of one parabolic band with as many holes and the same conductivity or Seebeck coefficient.", "The values without an axis are for grains of all orientations side by side. In so low a symmetry the axes are the conductivity's principal ones, which are found anew at each doping and temperature.", "While one sign of carrier conducts, the coefficient depends on how the relaxation time changes with energy, and not on its length. The second set of values has scattering in proportion to the density of states, which in doped crystals missed measurements by more, nearly always falling short, and sometimes had the wrong sign.", "The highest power factor is sought among the dopings of 10¹⁷ to 10²¹ per cm³ that give the coefficient the carriers' own sign, and leave the Fermi level within 0.5 eV of the gap.", "Doping only moves the Fermi level in the static crystal's bands, which is crude at 10²¹ per cm³. Phonon drag and polarons are left out, and whether the crystal can be so doped or so heated isn't calculated.", "The remaining notes are on the crystal's structure and ground state.", "In our tests on compounds of Rh, Ir, Pd, Pt or Au with oxygen or a halogen, the gap in r²SCAN was typically 30 to 50% narrower than HSE06's, which may itself be too wide."], "caution": "Some of these results are doubtful; see the notes after them.", "structure": {"cell": {"a": 20.067, "b": 5.995, "c": 7.517, "beta": 111.21}, "sites": [["Ba", "4i", 0.0942, 0, 0.4643], ["Ba", "4i", 0.1685, 0, 0.991], ["Ba", "4i", 0.3166, 0, 0.7008], ["Ba", "4i", 0.4775, 0, 0.1988], ["Pt", "2a", 0, 0, 0], ["Si", "4i", 0.3301, 0, 0.2913], ["O", "4i", 0.036, 0, 0.7694], ["O", "4i", 0.3296, 0, 0.0738], ["O", "4i", 0.4108, 0, 0.4535], ["O", "8j", 0.0782, 0.2284, 0.1362], ["O", "8j", 0.2114, 0.2764, 0.6779]], "relaxed_in": "r²SCAN", "starting_structure": "a guess, made by putting other elements into another crystal's structure, and relaxing or resizing it with learned potentials"}, "values": {"net_doping_per_cm3": [1e+18, 1e+19, 1e+20, 1e+21], "seebeck_coefficient_microvolt_per_K": {"300 K": [727, 528, 328, 112], "600 K": [731, 532, 332, 117], "900 K": [751, 553, 353, 148]}, "seebeck_coefficient_with_scattering_by_density_of_states_microvolt_per_K": {"300 K": [717, 519, 319, 104], "600 K": [734, 536, 336, 125], "900 K": [803, 605, 408, 224]}, "seebeck_coefficient_by_axis_microvolt_per_K": {"best conducting": {"300 K": [725, 526, 326, 110], "600 K": [730, 531, 331, 116], "900 K": [754, 556, 357, 154]}, "second": {"300 K": [731, 532, 332, 116], "600 K": [734, 535, 335, 120], "900 K": [753, 555, 356, 151]}, "third": {"300 K": [726, 527, 327, 110], "600 K": [729, 531, 331, 115], "900 K": [740, 542, 342, 130]}}, "conductivity_over_relaxation_time_1e18_per_ohm_m_s": {"300 K": [0.0003, 0.003, 0.03, 0.24], "600 K": [0.00015, 0.0015, 0.015, 0.12], "900 K": [0.00011, 0.0011, 0.01, 0.086]}, "conductivity_over_relaxation_time_by_axis_1e18_per_ohm_m_s": {"best conducting": {"300 K": [0.00043, 0.0043, 0.042, 0.34], "600 K": [0.00022, 0.0022, 0.021, 0.17], "900 K": [0.00015, 0.0015, 0.015, 0.12]}, "second": {"300 K": [0.00029, 0.0029, 0.028, 0.23], "600 K": [0.00015, 0.0015, 0.015, 0.12], "900 K": [0.0001, 0.001, 0.01, 0.085]}, "third": {"300 K": [0.00019, 0.0019, 0.019, 0.15], "600 K": [9.7e-05, 0.00097, 0.0095, 0.076], "900 K": [6.6e-05, 0.00066, 0.0065, 0.053]}}, "fermi_level_below_the_valence_band_top_eV": {"300 K": [-0.2, -0.14, -0.08, -0.01], "600 K": [-0.42, -0.3, -0.18, -0.05], "900 K": [-0.64, -0.46, -0.28, -0.08]}, "conductivity_mass_in_electron_masses": {"300 K": [93, 93, 95, 120], "600 K": [180, 180, 190, 230], "900 K": [260, 270, 270, 330]}, "seebeck_mass_in_electron_masses": {"300 K": [6.1, 6.1, 5.9, 4.1], "600 K": [3.1, 3.1, 3.1, 2.2], "900 K": [2.5, 2.4, 2.4, 2.0]}, "highest_power_factor_over_relaxation_time_1e10_W_per_m_K2_s": {"300 K": 0.46, "600 K": 0.24, "900 K": 0.21}, "doping_at_that_power_factor_per_cm3": {"300 K": 4e+20, "600 K": 4e+20, "900 K": 5e+20}, "seebeck_coefficient_at_that_power_factor_microvolt_per_K": {"300 K": 204, "600 K": 204, "900 K": 204}, "gap_of_these_bands_eV": 3.87}, "ground_state": {"method": "r²SCAN", "program": "dft", "energy_above_hull_meV_per_atom": 0, "magnetic_order": "none"}, "notes_on_the_results": {"notes": ["The holes are so heavy that they may hop rather than move in bands, which the calculation assumes.", "The bands are r²SCAN's, corrected by a fit to HSE06's own levels at 34 k-points. Near the edges the fit misses a point that is left out of it by about 5 meV, on average.", "The bands have a gap of 3.87 eV, against a gap of 2.58 eV in r²SCAN with spin–orbit coupling.", "Within 0.3 eV of their top, the valence bands have maxima at the zone-boundary point k = (1, 0, −0.5) (one valley). Here k is in the reciprocal axes of the conventional cell. Valleys with a barrier of under 15 meV between them count as one. Where two bands cross, the interpolation can make the crossing look like a valley.", "The sums count the calculated bands' states within 1.2 eV of the band edges, with BoltzTraP2's limit on the Fermi function's argument (fd._FD_XMAX) set to 60. For the second set, our script finds the mean squared velocity at each energy in bins of 0.005 meV, on up to eight randomly shifted k-meshes.", "BoltzTraP2 interpolated the bands from 439 k-points that symmetry leaves distinct, and misses further points near the edges by about 1 meV. The crystal's lattice planes lie up to 9.4 Å apart, so each k-point near a band edge was put on a line of 16 across the zone, at right angles to those planes. As a check, the sums were repeated with lines of half as many, and with a Fourier series that is smoother from one line to the next, each time with other random shifts. That changes the given tables of Seebeck coefficients and conductivities by 1% or less, with a coefficient's size taken as at least 86 μV/K and at most 500.", "The remaining notes are on the crystal's structure and ground state.", "The crystal's relaxation began in space group C2 with 25 atoms in the primitive cell, and ended within 0.03 Å of the higher symmetry of space group C2/m."]}, "run_times": {"this_property": ["r²SCAN+SOC single point with band energies, 4 runs (25 atoms, 24 k-points): from 19 s (bands at 4 k-points) to 2.0 min (bands at 49 k-points) on 16 vCPUs, summing to 3.8 min.", "Gaussian-process model of a hybrid's correction to the bands, 3 runs: 1 s each on 4 vCPUs, summing to 3 s.", "HSE06+SOC single point with band energies, 3 runs (25 atoms, 9 k-points, light settings): from 3.4 min (bands at 9 k-points) to 5.1 min (bands at 12 k-points) on 32 vCPUs (Intel Xeon), summing to 12 min.", "r²SCAN+SOC single point with band energies, 5 runs (25 atoms, 24 k-points): from 89 s to 6.2 min (both of those: bands at 71 k-points) on 16 vCPUs (Intel Xeon), summing to 18 min.", "BoltzTraP2, band interpolation and Boltzmann transport, 3 runs (25 atoms, 9 bands): from 11 s (225 irreducible k-points) to 12 s (439 irreducible k-points) on 4 vCPUs (AMD EPYC), summing to 34 s.", "BoltzTraP2, band interpolation and search for valleys (25 atoms, 9 bands, 89 irreducible k-points): 3 s on 4 vCPUs (AMD EPYC).", "Together these used 12 vCPU-hours."]}}